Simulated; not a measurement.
{"formula": "Rb2Hg3Se4", "space_group": "Ibam", "property": "lattice thermal conductivity", "of": {"temperature_K": 600}, "method": {"name": "the phonons' Boltzmann equation with three-phonon, four-phonon and isotope scattering, and wave-like tunnelling between branches, on forces from r²SCAN+rVV10", "program": "The DFT code, phono3py 4.13 and FourPhonon 1.3, with our own scripts for the force constants", "known_error": "In our tests near 300 K, some in PBEsol, crystals that were too anharmonic for this method or had imaginary modes came out at 0.3 to 4 times the measured value."}, "notes": ["The crystal is taken as perfectly ordered, and any mixing of its elements on one kind of site, as in a solid solution, would usually lower the conductivity, and greatly if their masses differ widely.", "An element's sites are numbered in the order in which the structure lists them.", "Wavevectors q are in the reciprocal axes of the conventional cell.", "The values leave out spin–orbit coupling.", "The remaining notes are on the crystal's structure and ground state.", "The gap in r²SCAN+rVV10 is typically 20 to 30% too narrow, by our tests."], "caution": "Some of these results are doubtful; see the notes after them.", "values": {"conductivity_W_per_m_K": null}, "structure": {"cell": {"a": 6.424, "b": 11.704, "c": 14.492}, "sites": [["Rb", "8j", 0.2294, 0.3804, 0], ["Hg", "4a", 0, 0, 0.25], ["Hg", "8g", 0, 0.3391, 0.25], ["Se", "16k", 0.2236, 0.1315, 0.133]], "relaxed_in": "r²SCAN+rVV10", "starting_structure": "a calculated one from the Materials Project"}, "ground_state": {"method": "r²SCAN+rVV10", "program": "dft", "energy_above_hull_meV_per_atom": 0, "magnetic_order": "none"}, "notes_on_the_results": {"notes": ["The conductivity isn't settled, since in displacements as large as thermal motion's at 600 K the cubic forces are 37.3% of the harmonic ones, and we trust force constants of the lattice at rest only up to 30%. The fitted force constants give no imaginary phonon.", "Its phonons' widths are on average 25.0% of their frequencies, counting none as over 100%, where we trust this perturbation theory only up to 8%. Without four-phonon scattering, whose calculated rates are unsure once they are so high, the mean width would be 10.5%. The solution itself came to 0.23 W/(m K), as a mean over directions. That and the figures below may be far off, and count as no values. In our tests, crystals that were too anharmonic mostly came out at 0.4 to 0.9 times their measured conductivities, but CuI at 4 times. The force constants were fitted to the forces in 78 randomly displaced supercells, with Born charges found by perturbation theory with r²SCAN.", "By direction, the solution came to 0.21 W/(m K) along a, 0.26 along b and 0.22 along c.", "The heat capacity is 1.36 MJ/(m³ K). In displacements as large as classical thermal motion's, the cubic forces are 37% of the harmonic ones. The strongest bonds set that figure, which says little of a loosely held atom. Over all the modes, most of which carry little heat, the phonons' widths are on average 25.0% of their frequencies, and would be 10.5% without four-phonon scattering. Four-phonon collisions make 48% of the scattering of those that carry the heat.", "Half of the heat is carried by phonons below 18 cm⁻¹, and nine tenths below 71, in a spectrum that reaches 246 and whose widest gap runs from 195 to 232. Half is carried by free paths of over 1.9 nm, in modes that hold 0.70% of the heat capacity. Half is carried by phonons that are faster than 1.2 km/s, and half by those that live longer than 1.7 ps. These medians follow whichever modes still carry the heat, so more scattering can raise them.", "By frequency, in steps of 10 cm⁻¹ from zero, the shares of the heat are 19, 34, 14, 8, 5, 4, 4, 4, 2 and 2%, with 4% above 100. By branch, counted from the lowest at each wavevector, the first 6 carry 16, 25, 22, 3, 1 and 1%, and the other 48 together 31%.", "These are the 8 modes with the largest shares of the heat on this mesh of 450 wavevectors, each with its number of equivalent wavevectors, its frequency, speed and lifetime, and their joint share: branch 3 at q = (0, 0, 1/5), ×2, 12 cm⁻¹, 2.5 km/s, 12 ps, 5.5%; branch 2 at q = (0, 1/5, 0), ×2, 9 cm⁻¹, 1.6 km/s, 19 ps, 4.7%; branch 3 at q = (0, 1/5, 0), ×2, 14 cm⁻¹, 2.3 km/s, 7.7 ps, 4.0%; branch 1 at q = (0, 1/5, 1/5), ×4, 9 cm⁻¹, 1.2 km/s, 13 ps, 3.0%; branch 2 at q = (1/9, 1/5, 1/5), ×8, 12 cm⁻¹, 1.4 km/s, 5.3 ps, 3.0%; branch 3 at q = (0, 1/5, 1/5), ×4, 18 cm⁻¹, 2.1 km/s, 4.2 ps, 2.9%; branch 2 at q = (0, 1/5, 1/5), ×4, 10 cm⁻¹, 1.5 km/s, 6.3 ps, 2.2%; branch 1 at q = (0, 1/5, 0), ×2, 7 cm⁻¹, 1.3 km/s, 13 ps, 2.1%. The modes nearest Γ also stand for the longer waves that the mesh misses, so their shares, and those of the lowest frequencies, depend on the mesh. The four-phonon rates are sampled at random, so the lifetime and share of a mode that is scattered mostly that way can be far off.", "It would be 37% higher without four-phonon scattering, the same with one isotope of each element, and the same by relaxation times. Tunnelling between modes gives 70% of it, or 0.16 W/(m K), which is left out of the shares of the heat above. Our own correction for the longest sound waves, which phono3py's mesh samples poorly, gives 5% of the conductivity. In grains of 100 nm, whose walls scatter every phonon, it is 0.22 W/(m K), or 96% as much. That includes 0.16 W/(m K) of tunnelling, which was calculated again with the walls' scattering added to the modes' widths. Of the heat in those grains, tunnelling aside, half is carried below 20 cm⁻¹ and nine tenths below 72, and the lowest three branches carry 61%. With tunnelling, the conductivity within such a grain is 0.21 W/(m K) along a, 0.25 along b and 0.21 along c. Tunnelling isn't calculated again for the mean values without four-phonon scattering and with one isotope of each element, but is held at 0.16 W/(m K).", "By the fitted force constants, the lowest optical mode at Γ is 20 cm⁻¹, moving the atoms mostly along b, with 40% of its kinetic energy on Se, 39% on Hg (30% on Hg2) and 21% on Rb; and the lowest mode of the waves that double the cell, at the zone-boundary point q = (0, 0, 1), is 8 cm⁻¹, moving the atoms mostly along a, with 68% of its kinetic energy on Hg (48% on Hg2 and 20% on Hg1) and 31% on Se. Under 40 cm⁻¹ the fit can be off by tens of cm⁻¹, and can hide a weak instability. A mode can be low because its atoms are heavy, so these shares needn't show which atom is held most loosely.", "At 600 K its phonons are strongly damped. Heat then also shifts their frequencies, which is left out, and can change the value by a third or more.", "In its harmonic spectrum, by frozen waves, a mode at Γ or on the zone's boundary is too soft, beside the calculation's noise, to be sure of its frequency or that it's real."]}, "run_times": {"this_property": ["Drawing of randomly displaced supercells: 1 s on 4 vCPUs (Intel Xeon).", "r²SCAN+rVV10 single point, 82 runs: from 8 s (54 atoms, 4 k-points) to 66 s (90 atoms, 4 k-points) on 16 vCPUs, summing to 33 min.", "r²SCAN DFPT permittivity and Born charges with their ground state (18 atoms, 45 k-points, further k-points of its own for the field's response): 2.2 min on 16 vCPUs (AMD EPYC).", "phono3py and FourPhonon, phonon Boltzmann transport with three-phonon scattering and randomly sampled four-phonon processes, after a fit of force constants to given forces (18 atoms, 450 three-phonon q-points): 4.5 min on 16 vCPUs (AMD EPYC).", "Together these used 11 vCPU-hours."]}}